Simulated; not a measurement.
{"formula": "ScNiAs", "space_group": "P6_3mc", "property": "relaxed structure and formation energy", "method": {"name": "r²SCAN", "program": "dft", "known_error": "On compounds other than oxides and halides in our tests, it missed measured formation enthalpies by 0.06 eV per atom and volumes by 1.6% on average. Its competing phases and elements may have used any of our builds. Put on one zero, their energies agreed within 0.13 meV per atom in nine of ten, but about one magnetic run in fifty ended in another state."}, "notes": ["A learned potential took the relaxation's first steps, and DFT finished it. No distortion of lower symmetry was looked for, except any that an order of spins or orbitals brings, so the crystal may be unstable against one.", "The hull is built from a list of measured and predicted phases of these elements, in the same method. Most of those were relaxed by a learned potential and then loosely by DFT, which in a few left the potential's cell as it was.", "In our tests the cohesive energies of 22 transition metals missed by 0.4 eV per atom on average, and a compound carries its elements' errors in proportion.", "The states at the Fermi level are averaged over about 0.1 eV.", "The formation energy is relative to hcp Sc (ferromagnetic in r²SCAN, unlike the real metal; the moments lower that metal by about 40 meV per Sc atom), ferromagnetic fcc Ni and black As (not its usual form)."], "values": {"formation_energy_eV_per_atom": -1.06, "energy_above_hull_meV_per_atom": 30, "cohesive_energy_eV_per_atom": 4.91, "band_gap_eV": 0.0, "states_at_fermi_level_per_eV_per_atom": 0.08, "unenhanced_sommerfeld_coefficient_mJ_per_K2_per_mol_of_atoms": 0.2, "density_g_per_cm3": 6.41, "volume_Å3_per_atom": 15.42, "magnetic_order": "none", "dimensions_of_bonding": 3, "is_polar": true, "nearest_neighbours_Å": {"Ni–As": 2.42, "Sc–Ni": 2.59}, "neighbours": {"Sc": "6 Ni (3 at 2.59 and 3 at 3.17 Å), 6 As (3 at 2.76 and 3 at 2.95 Å) and 2 Sc at 3.29 Å [ScAs₆ octahedron, angles 86 to 94°]", "Ni": "4 As (3 at 2.42 and 1 at 2.62 Å) and 6 Sc (3 at 2.59 and 3 at 3.17 Å) [NiAs₄ tetrahedron, angles 106 to 113°]", "As": "4 Ni (3 at 2.42 and 1 at 2.62 Å) and 6 Sc (3 at 2.76 and 3 at 2.95 Å)"}, "lowest_mixture_of_other_formulas": [{"formula": "ScAs", "space_group": "Fm-3m", "share_of_atoms": 0.667, "formation_energy_eV_per_atom": -1.593, "structure_is_from": "the Materials Project"}, {"formula": "Ni", "share_of_atoms": 0.333}], "energy_above_that_mixture_meV_per_atom": 2}, "structure": {"cell": {"a": 4.028, "c": 6.587}, "sites": [["Sc", "2a", 0, 0, 0], ["Ni", "2b", "1/3", "2/3", 0.1722], ["As", "2b", "1/3", "2/3", 0.7746]], "relaxed_in": "r²SCAN", "before_relaxation": {"source": "a calculated one from the Open Quantum Materials Database", "space_group": "P6_3mc", "cell": {"a": 4.061, "c": 6.555}, "sites": [["Sc", "2a", 0, 0, 0], ["Ni", "2b", "1/3", "2/3", 0.1791], ["As", "2b", "1/3", "2/3", 0.7772]]}}, "notes_on_the_results": {"notes": ["Through its 6 As, Sc shares faces with 2 Sc and 3 Ni, edges with 6 Sc and 3 Ni, and corners with 12 Sc (Sc–As–Sc 132°) and 9 Ni. Through its 4 As, Ni shares faces with 3 Sc, edges with 3 Sc, and corners with 9 Sc and 12 Ni (Ni–As–Ni 106 to 113°).", "The crystal lies 30 meV per atom above another structure of this formula, one built by analogy with a form of ScNiP, in space group Pnma. That structure has a formation energy of −1.090 eV per atom and 15.1 Å³ per atom, and is listed with 12 atoms in its primitive cell. On its own mesh of k-points, that structure's gap is 0.1 eV in r²SCAN (a full calculation, which looks between those k-points, may find it up to 1 eV narrower, or closed).", "No lower state came from starting with parallel spins.", "It has no gap, as the valence and conduction bands overlap, by at least 0.47 eV."]}, "run_times": {"relaxation_and_ground_state": ["The learned potential PET-OMat, first guess at the structure, which DFT may not use (6 atoms): 7 s on 4 vCPUs (Intel Xeon).", "r²SCAN single point, 5 runs (6 atoms): from 10 s (486 k-points, light settings) to 21 s (1,152 k-points) on 4 vCPUs (Intel Xeon), summing to 73 s.", "r²SCAN relaxation (6 atoms, 486 k-points, 6 steps): 22 s on 4 vCPUs (Intel Xeon).", "r²SCAN single point with band energies, 2 runs (6 atoms, 600 k-points): 12 s (bands at 27 k-points) and 28 s (bands at 188 k-points) on 4 vCPUs (Intel Xeon).", "r²SCAN single point with band energies (6 atoms, 600 k-points, bands at 606 k-points): 9 s on 16 vCPUs (AMD EPYC).", "Together these used 12 vCPU-minutes."]}}